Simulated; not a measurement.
{"reaction": "Si2Cl6 + NH3 → Si(SiCl3)Cl2(NH2) + HCl", "what": "Exchange of Cl in hexachlorodisilane (HCDS) with NH3, in the gas", "ligands": {"SiCl3": "trichlorosilyl", "NH2": "amido"}, "about": "Each species is calculated as one uncharged molecule in vacuum, in its lowest form found, whatever its form in a real solid, liquid or vapour. Molecules are chosen to fill series, and some have never been made.", "series": ["Exchange of Cl in SiCl3Z with NH3, in the gas", "Exchange of Cl in Si(SiCl3)Cl3 with a co-reactant, in the gas"], "method": {"program": "The DFT code, in Gaussian basis sets, with all electrons and scalar relativity (X2C).", "structures": "Shapes, conformers and spins were searched with the learned potential OrbMol-v2. The lowest few of each spin were then relaxed in PBE0-D3(BJ), which also gave the harmonic vibrations. That used x2c-TZVPPall on C and H, and the energies' basis on other atoms.", "energies": "Single points on those structures, each with a search for lower electronic states, in x2c-TZVPPall (quadruple zeta from K on) with added diffuse functions, and with no counterpoise correction. Open shells are unrestricted, and so is a singlet where that lowers it. Each species has the spin that is lowest in ωB97M-V, which is the main method. ωB97M(2) is a double hybrid.", "CCSD(T)": "On restricted Hartree–Fock orbitals, in x2c-TZVPPall, plus MP2's change on going to x2c-QZVPPall with added diffuse functions. Hf to Hg instead have cc-pwCVTZ-PP and cc-pwCVQZ-PP, with core potentials. The valence is correlated, with any shells just under it, and the rest is frozen. It isn't extrapolated to a complete basis.", "thermal_terms": "An ideal gas at 1 bar, of rigid rotors with PBE0-D3(BJ)'s unscaled harmonic vibrations. The entropy of modes under about 100 cm⁻¹ is damped by Grimme's formula. Only one conformer counts, so entropies and free energies of floppy molecules are rough. All the methods share these terms, and the spin–orbit shift.", "charges_and_bond_orders": "Intrinsic charges and spin populations come from the DFT code's own form of intrinsic atomic orbitals, and bond orders are Wiberg–Mayer indices in similar orbitals.", "spin_orbit_coupling": "Only degenerate radicals' first-order lowering is counted, from their PBE0 orbitals, or for a free atom from the DFT code's built-in PBE atom."}, "check_against_measurements": "On 30 measured exchange enthalpies (nearly all the mean, per ligand, of replacing all of a centre's halides, methyls or hydrides with HF or water), ωB97M-V is off by a mean of 5 kJ/mol (11%), and passes the marks that were set beforehand. Its changes between like molecules are 19% off, and 58 of the 58 clear ones have the right sign. The other methods' mean errors are PBE0-D3(BJ) 15% on 32, r²SCAN-D4 10% on 32, ωB97M(2) 9.7%, CCSD(T) 7.6%. Cases that the two ωB97M functionals were probably fitted to don't count for those.", "check_of_the_search": "Of 139 random reactions that were searched again, with 2.5 times the effort and other random starts, 0 of 263 species and 2 of 32 saddles came out over 4 kJ/mol lower. The largest fall in a barrier was 41 kJ/mol (13%). The reaction enthalpies moved by a mean of 0.1 kJ/mol (0.04%). That leaves out 1 whose repeat hadn't ended.", "products_less_reactants": {"enthalpy_at_298_K_kJ_per_mol": {"ωB97M-V": 20.1, "PBE0-D3(BJ)": 22.9, "r²SCAN-D4": 21.9, "ωB97M(2)": 19.8, "CCSD(T)": 19.1}, "agreement": "The 5 values agree on its sign. They span 4 kJ/mol, or 19% of ωB97M-V's.", "its_parts_kJ_per_mol": {"ωB97M-V electronic energy": 28.7, "spin–orbit shift": 0.0, "PBE0-D3(BJ) zero-point energy": -9.5, "heating to 298 K": 1.0}, "PBE0-D3(BJ)_entropy_at_298_K_J_per_mol_K": 19, "ωB97M-V_Gibbs_energy_at_1_bar_kJ_per_mol": {"298 K": 14, "500 K": 10, "700 K": 5}, "D3(BJ)_dispersion's_part_of_PBE0's_value_kJ_per_mol": 0.9}, "barrier": {"path": "One step, in the reactant's spin, in which one molecule of the co-reactant binds to the centre, and passes a hydrogen to the leaving ligand's donor atom. No other mechanism was searched, and one may be faster. Any complex of the two reactants isn't calculated here. Where a Lewis acid meets a base such as NH3 or H2O, the barrier from their complex can be higher by 100 kJ/mol or more.", "search": "It's the lowest found in 16 tries with the learned potential OrbMol-v2, refined in PBE0-D3(BJ). It was followed downhill to both sides in PBE0-D3(BJ) too.", "check_against_measurements": "This kind of step is unchecked, as the check had no such case. A check on 9 measured activation energies (of β-hydride elimination from alkyls of B, Al and Ga, and of the decay of SiH4, Si2H6 and GeH4) missed its marks, as only 5 gave a saddle in PBE0. With ωB97M-V added for such saddles, 9 of the same cases give one, and ωB97M-V is off by a mean of 10 kJ/mol (6.3%), and most on Si2H6, whose saddle lies under its products. Its changes between like molecules are 83% off, and too few are clear for a verdict.", "from_the_separate_reactants_to_the_saddle_without_tunnelling": {"enthalpy_at_298_K_kJ_per_mol": {"ωB97M-V": 40.4, "PBE0-D3(BJ)": 31.6, "r²SCAN-D4": 31.5, "ωB97M(2)": 44.2, "CCSD(T)": 46.5}, "agreement": "The 5 values agree on its sign. They span 15 kJ/mol, or 37% of ωB97M-V's.", "its_parts_kJ_per_mol": {"ωB97M-V electronic energy": 44.8, "spin–orbit shift": 0.0, "PBE0-D3(BJ) zero-point energy": 1.5, "heating to 298 K": -5.9}, "PBE0-D3(BJ)_entropy_at_298_K_J_per_mol_K": -147, "ωB97M-V_Gibbs_energy_at_1_bar_kJ_per_mol": {"298 K": 84, "500 K": 115, "700 K": 144}, "D3(BJ)_dispersion's_part_of_PBE0's_value_kJ_per_mol": -13.8}, "saddle_in_PBE0-D3(BJ)": {"imaginary_wavenumber_cm⁻¹": 120, "breaking": [{"bond": "N–H", "length_Å": 1.171, "order": 0.53}, {"bond": "Si–Cl", "length_Å": 3.149, "order": 0.07}], "forming": [{"bond": "Cl–H", "length_Å": 1.663, "order": 0.36}, {"bond": "Si–N", "length_Å": 1.812, "order": 0.68}], "moving_hydrogen's_intrinsic_charge_e": 0.29, "centre's_intrinsic_charge_e": 0.93, "atoms_Å": "Si 0.000 0.000 0.000; Cl 0.428 -1.230 -3.474; Si 0.689 -1.643 -1.518; Cl 2.578 -2.224 -1.035; Cl -0.537 -3.235 -1.108; Cl -1.242 1.426 -0.712; Cl -0.893 -0.905 1.607; Cl 2.224 1.203 -1.877; N 1.395 0.881 0.751; H 1.949 1.180 -0.237; H 1.986 0.288 1.325; H 1.115 1.695 1.290"}}, "rates": {"method": "Transition-state theory for this one path, with no tunnelling or recrossing, for a free precursor molecule in 100 Pa of the co-reactant. It's capped where the step or its reverse would outrun the collisions of hard spheres 5 Å across. Where the two bind by over about 90 kJ/mol, most of the precursor can be held as their complex, and reacts more slowly than this. It's the forward rate alone, in the high-pressure limit, so a small molecule at a reactor's pressure can be far slower, and a surface far faster. The rates aren't checked against measurements, and an error of 10 kJ/mol changes one 8-fold at 300 °C. The methods share their entropies, whose error can be tenfold too, and isn't in the spread.", "200 °C": {"log10_of_the_rate_per_s": {"ωB97M-V": -2.2, "PBE0-D3(BJ)": -1.2, "r²SCAN-D4": -1.2, "ωB97M(2)": -2.6, "CCSD(T)": -2.9}, "spread_across_methods_in_powers_of_ten": 1.7, "in_ωB97M-V": {"set_by": "the saddle", "ΔH_kJ_per_mol": 40, "log10_of_the_prefactor_of_exp(−ΔH/RT)_per_s": 2.2}}, "300 °C": {"log10_of_the_rate_per_s": {"ωB97M-V": -1.4, "PBE0-D3(BJ)": -0.6, "r²SCAN-D4": -0.6, "ωB97M(2)": -1.7, "CCSD(T)": -1.9}, "spread_across_methods_in_powers_of_ten": 1.4, "in_ωB97M-V": {"set_by": "the saddle", "ΔH_kJ_per_mol": 40, "log10_of_the_prefactor_of_exp(−ΔH/RT)_per_s": 2.3}}, "400 °C": {"log10_of_the_rate_per_s": {"ωB97M-V": -0.8, "PBE0-D3(BJ)": -0.1, "r²SCAN-D4": -0.1, "ωB97M(2)": -1.0, "CCSD(T)": -1.2}, "spread_across_methods_in_powers_of_ten": 1.2, "in_ωB97M-V": {"set_by": "the saddle", "ΔH_kJ_per_mol": 41, "log10_of_the_prefactor_of_exp(−ΔH/RT)_per_s": 2.4}}}, "species": [{"species": "Si2Cl6", "name": "hexachlorodisilane (HCDS)", "formula": "Cl6Si2", "spin": "singlet", "starts_relaxed": {"by the learned potential": 16, "by DFT, until clearly higher": 3}, "in_PBE0-D3(BJ)": {"bonds_to_the_centre": [{"ligand": "SiCl3", "count": 1, "distances_Å": {"Si–Si": 2.329}, "bond_order": 0.79, "relaxed_force_constant_N_per_m": 182, "ligand's_intrinsic_charge_e": 0.0}, {"ligand": "Cl", "count": 3, "distances_Å": {"Si–Cl": 2.032}, "bond_order": 0.9, "relaxed_force_constant_N_per_m": 293, "ligand's_intrinsic_charge_e": -0.28}], "angles_degrees": {"Cl–Si–Cl": [110], "Cl–Si–Si": [109]}, "centre's_charge_e": {"intrinsic": 0.85, "Bader": 2.22}, "dipole_moment_D": 0.01, "highest_filled_level_eV": -8.73, "orbital_gap_eV": 7.58, "zero_point_energy_kJ_per_mol": 32.0, "entropy_at_298_K_J_per_mol_K": 446, "strongest_harmonic_infrared_bands_[cm⁻¹,km/mol]": [[171, 6], [239, 42], [462, 140], [611, 524]], "atoms_Å": "Si 0.000 0.000 0.000; Cl -0.511 -1.339 -3.262; Si -0.413 -1.884 -1.306; Cl 1.088 -3.229 -1.048; Cl -2.180 -2.715 -0.741; Cl -1.508 1.338 -0.259; Cl 0.100 -0.547 1.955; Cl 1.762 0.840 -0.565"}}, {"species": "NH3", "name": "ammonia", "formula": "H3N", "smiles": "N", "spin": "singlet"}, {"species": "Si(SiCl3)Cl2(NH2)", "name": "aminodichloro(trichlorosilyl)silane", "formula": "H2Cl5NSi2", "spin": "singlet", "starts_relaxed": {"by the learned potential": 24, "by DFT, until clearly higher": 2}, "in_PBE0-D3(BJ)": {"bonds_to_the_centre": [{"ligand": "SiCl3", "count": 1, "distances_Å": {"Si–Si": 2.332}, "bond_order": 0.78, "relaxed_force_constant_N_per_m": 177, "ligand's_intrinsic_charge_e": -0.08}, {"ligand": "Cl", "count": 2, "distances_Å": {"Si–Cl": 2.042}, "bond_order": 0.89, "relaxed_force_constant_N_per_m": 276, "ligand's_intrinsic_charge_e": -0.31}, {"ligand": "NH2", "count": 1, "distances_Å": {"Si–N": 1.688}, "bond_order": 0.9, "relaxed_force_constant_N_per_m": 442, "ligand's_intrinsic_charge_e": -0.32}], "angles_degrees": {"Cl–Si–Cl": [112], "Cl–Si–N": [108], "Cl–Si–Si": [106], "N–Si–Si": [116]}, "centre's_charge_e": {"intrinsic": 1.01}, "dipole_moment_D": 2.5, "highest_filled_level_eV": -8.04, "orbital_gap_eV": 7.23, "zero_point_energy_kJ_per_mol": 95.2, "entropy_at_298_K_J_per_mol_K": 471, "strongest_harmonic_infrared_bands_[cm⁻¹,km/mol]": [[237, 142], [478, 154], [591, 330], [914, 97], [1561, 73]], "atoms_Å": "Si 0.000 0.000 0.000; Cl 0.129 -3.314 -1.330; Si -1.183 -1.898 -0.659; Cl -2.271 -2.685 0.872; Cl -2.450 -1.415 -2.188; Cl -1.404 1.355 0.604; Cl 1.206 -0.596 1.537; N 0.964 0.725 -1.180; H 0.584 1.345 -1.875; H 1.879 0.377 -1.411"}}, {"species": "HCl", "name": "hydrogen chloride", "formula": "HCl", "smiles": "Cl", "spin": "singlet"}], "run_times": ["search over shapes, conformers and spins, with the learned potential OrbMol-v2, 4 runs (2 to 10 atoms): 9 to 73 s each on 4 vCPUs (AMD EPYC).", "PBE0-D3(BJ) relaxations and vibrations, in the DFT code, 2 runs (8 to 10 atoms): 121 to 213 s each on 8 vCPUs (AMD EPYC).", "single points in four functionals, with PBE0's charges and bond orders, in the DFT code, 3 runs (8 to 12 atoms): 32 to 57 s each on 8 vCPUs (AMD EPYC).", "PBE0-D3(BJ) relaxations and vibrations, in the DFT code, 2 runs (2 to 4 atoms): 4 to 7 s each on 4 vCPUs (AMD EPYC).", "single points in four functionals, with PBE0's charges and bond orders, in the DFT code, 2 runs (2 to 4 atoms): 8 to 15 s each on 4 vCPUs (AMD EPYC).", "CCSD(T) in a triple-zeta basis, and MP2 in a quadruple-zeta one, in the DFT code, 3 runs (8 to 12 atoms): 58 to 208 s each on 16 vCPUs (AMD EPYC).", "CCSD(T) in a triple-zeta basis, and MP2 in a quadruple-zeta one, in the DFT code, 2 runs (2 to 4 atoms): 3 s each on 4 vCPUs (AMD EPYC).", "search for the saddle point, with the learned potential OrbMol-v2 (12 atoms): 129 s on 4 vCPUs (AMD EPYC).", "PBE0-D3(BJ) saddle search and vibrations, in the DFT code (12 atoms): 358 s on 8 vCPUs (AMD EPYC)."]}